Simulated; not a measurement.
{"formula": "PbV6O11", "space_group": "Cc", "property": "refractive index and optical absorption", "method": {"name": "r²SCAN+U by independent particles, moved to HSE06's gap, without excitons, local fields, phonons or spin–orbit coupling", "program": "dft", "known_error": "We have no test on magnets, and in our tests on 54 other crystals with direct gaps over 1.2 eV, it missed the refractive index measured below the gap by 3% on average."}, "notes": ["HSE06 can hold up moments and open a false gap in a compound that is really a metal, as many with one d electron or a mixed valence are.", "The onsets share the error of HSE06's gap. In our tests on seven magnetic oxides of Ti or V, HSE06's gap was 0.9 to 2.2 eV wider than the measured one.", "Coordinates of k are in the reciprocal axes of the conventional cell.", "The remaining notes are on the crystal's structure and ground state.", "In our tests on oxides, the gap in r²SCAN with a U missed measured ones by 0.5 eV on average, and was about as often too wide as too narrow.", "r²SCAN+U can choose the wrong magnetic order, or give one to a crystal that really has none.", "With a U, an order of the d orbitals can distort a crystal far more than it really does."], "caution": "Some of these results are doubtful; see the notes after them.", "values": {"refractive_index_at_long_wavelengths": 2.71, "electronic_permittivity": 7.35, "refractive_index_at_589_nm": 3.04, "refractive_index_at_589_nm_by_polarisation": {"at 36° from c": 2.9, "along b": 3.1, "at 36° from a": 3.12}, "birefringence_at_long_wavelengths": 0.16, "birefringence_at_589_nm": 0.219, "abbe_number": null, "onset_of_direct_absorption_at_1_per_μm_eV": 1.7, "onset_above_band_gap_eV": 0.08, "onset_of_direct_absorption_at_10_per_μm_eV": 1.86, "direct_absorption_at_589_nm_per_μm": 17, "efficiency_of_an_ideal_solar_cell_0.5_μm_thick_by_direct_absorption_percent": 27.2}, "structure": {"cell": {"a": 5.866, "b": 10.027, "c": 13.143, "beta": 90.28}, "sites": [["Pb", "4a", 0, 0.1699, 0], ["V", "4a", 0.0018, 0.1646, 0.5294], ["V", "4a", 0.0033, 0.0031, 0.2725], ["V", "4a", 0.0036, 0.4991, 0.4169], ["V", "4a", 0.2531, 0.2501, 0.272], ["V", "4a", 0.2623, 0.254, 0.7716], ["V", "4a", 0.494, 0.0004, 0.1264], ["O", "4a", 0.0024, 0.3323, 0.1969], ["O", "4a", 0.0054, 0.351, 0.5235], ["O", "4a", 0.0072, 0.3232, 0.8562], ["O", "4a", 0.0125, 0.1671, 0.6823], ["O", "4a", 0.2306, 0.419, 0.0262], ["O", "4a", 0.2382, 0.092, 0.8549], ["O", "4a", 0.2473, 0.0842, 0.1945], ["O", "4a", 0.2515, 0.4093, 0.6976], ["O", "4a", 0.2687, 0.0824, 0.5215], ["O", "4a", 0.271, 0.4137, 0.357], ["O", "4a", 0.4974, 0.3298, 0.8636]], "relaxed_in": "r²SCAN+U (U = 1 eV on V)", "starting_structure": "a measured one from the Crystallography Open Database"}, "ground_state": {"method": "r²SCAN+U", "program": "dft", "energy_above_hull_meV_per_atom": 7, "magnetic_order": "ferrimagnetic"}, "notes_on_the_results": {"notes": ["Every transition is moved up by 1.16 eV, which makes the least direct gap 1.70 eV, as in HSE06. The band gap in HSE06 is 1.63 eV, and without phonons nothing is absorbed between the two.", "The transition across r²SCAN+U's least direct gap, at a point near k = (0.37, 0.81, 0.1), is weak: its Kane energy 2|p|²/m is 0.01 eV, as a mean over polarisations. No transition at that point up to 3.0 eV higher has a mean Kane energy of 1 eV.", "The polarisations' onsets lie close together: their spread, from where one reaches 1 per μm to where all do, is 0.03 eV.", "Up to 9 eV, the mean ε₂, smoothed by 0.1 eV, has a peak of 5.4 at 2.3 eV.", "Light of 589 nm lies above the direct gap, so the index there is the real part of a complex one, which we haven't tested and which can change fast with the wavelength. The mean index doesn't rise from 656 nm to 486, where it is 3.36 and 2.62, so it has no Abbe number.", "Sunlight (AM1.5G) offers 24.6 mA/cm² above the band gap of 1.63 eV, of which a film 500 nm thick on a mirror, with no reflection at its front, absorbs 22.2 by direct transitions. With only the radiative loss of a perfect absorber with that gap, a film's efficiency would be 27.2%. That is as uncertain as the absorption near the edge.", "The shift exceeds the gap that it corrects, so the strength of the absorption near the edge is uncertain. Where that absorption is strong, the index is uncertain too, even at long wavelengths. In a magnet one shift for all transitions is crude, and those within an ion's own shell, which colour many such crystals, are missing. If p, d or f levels of Pb form a band edge, spin–orbit coupling mixes them, which can brighten a weak or forbidden transition, though not one that parity forbids.", "The remaining notes are on the crystal's structure and ground state.", "The crystal's relaxation began in space group P6_3mc with 36 atoms in the primitive cell, and didn't keep that symmetry.", "The ground state's band edges weren't searched for again with spin–orbit coupling, so its gap with that may be too wide."]}, "run_times": {"this_property": ["HSE06 single point with band energies (36 atoms, 24 k-points, bands at 5 k-points, spin-polarised): 4.4 min on 16 vCPUs (AMD EPYC).", "r²SCAN+U single point with independent-particle optics (36 atoms, 120 k-points, 60-point k-mesh for the optics, 315 bands, k·p interpolation between the k-points, spin-polarised): 3.6 min on 16 vCPUs (AMD EPYC).", "r²SCAN+U single point with independent-particle optics (36 atoms, 120 k-points, 1 k-point for the optics, 104 empty bands, spin-polarised): 5.0 min on 16 vCPUs (AMD EPYC).", "Together these used 3.5 vCPU-hours."]}}